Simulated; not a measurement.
{"formula": "Li7P3S11", "space_group": "P-1", "property": "band gap under pressure", "method": {"name": "r²SCAN, from cells of slightly less and more volume with the shape and atoms relaxed, at 0 K", "program": "dft", "known_error": "In our tests of r²SCAN on nine mostly stiff crystals without moments, the gap's dE/d ln V was on average 1.0 eV from the measured one and its dE/dP 7 meV per GPa, though a soft crystal's error per GPa can be many times that."}, "notes": ["The remaining notes are on the crystal's structure and ground state.", "The gap in r²SCAN is typically 20 to 30% too narrow, by our tests."], "caution": "The crystal's structure or ground state is in some doubt; see the notes after the results.", "values": {"gap_slope_with_pressure_meV_per_GPa": -56.9, "gap_slope_with_log_volume_eV": 1.38, "least_direct_gap_slope_with_log_volume_eV": 1.34, "hydrostatic_bulk_modulus_GPa": 24.3}, "structure": {"cell": {"a": 6.293, "b": 12.198, "c": 12.516, "alpha": 107.63, "beta": 102.67, "gamma": 102.26}, "sites": [["Li", "2i", 0.0892, 0.2944, 0.2966], ["Li", "2i", 0.1497, 0.6068, 0.8834], ["Li", "2i", 0.2004, 0.0328, 0.7497], ["Li", "2i", 0.2586, 0.3318, 0.9048], ["Li", "2i", 0.3063, 0.8168, 0.2961], ["Li", "2i", 0.3067, 0.6767, 0.504], ["Li", "2i", 0.4067, 0.1344, 0.1171], ["P", "2i", 0.1443, 0.8331, 0.0578], ["P", "2i", 0.1775, 0.2222, 0.5489], ["P", "2i", 0.5262, 0.5277, 0.7259], ["S", "2i", 0.0843, 0.1895, 0.6827], ["S", "2i", 0.0919, 0.8228, 0.598], ["S", "2i", 0.1457, 0.6758, 0.0856], ["S", "2i", 0.2022, 0.8201, 0.9003], ["S", "2i", 0.1852, 0.5119, 0.2976], ["S", "2i", 0.1672, 0.1403, 0.9442], ["S", "2i", 0.2465, 0.4115, 0.5755], ["S", "2i", 0.3872, 0.9709, 0.1985], ["S", "2i", 0.5181, 0.6857, 0.703], ["S", "2i", 0.4661, 0.5216, 0.8759], ["S", "2i", 0.4321, 0.1574, 0.5164]], "relaxed_in": "r²SCAN", "starting_structure": "a calculated one from the Materials Project"}, "ground_state": {"method": "r²SCAN", "program": "dft", "energy_above_hull_meV_per_atom": 26, "band_gap_eV": 2.99, "magnetic_order": "none"}, "notes_on_the_results": {"notes": ["With 2% less and more volume (steps of 0.02 in ln V), and the shape and atoms relaxed, the pressure changes by +0.51 and −0.46 GPa, which is a bulk modulus of 24.3 GPa. Each 1% of volume changes a by 0.30%, b by 0.54% and c by 0.20%, and the angles too.", "The r²SCAN gap changes by −27 meV when squeezed and by +28 meV when stretched, so dE/d ln V is 1.38 eV and dE/dP is −56.9 meV per GPa.", "The least direct gap changes by −27 meV when squeezed and by +27 meV when stretched, so its dE/d ln V is 1.34 eV and its dE/dP is −55.0 meV per GPa.", "The remaining notes are on the crystal's structure and ground state.", "The crystal's relaxation moved far from the starting structure."]}, "run_times": {"this_property": ["r²SCAN relaxation in a fixed cell, 9 runs (42 atoms, 54 k-points): from 28 s (1 step) to 86 s (8 steps) on 16 vCPUs (AMD EPYC), summing to 11 min.", "r²SCAN single point with band energies, 3 runs (42 atoms, 12 k-points, bands at 51 k-points): 27 to 32 s each on 16 vCPUs (AMD EPYC), summing to 89 s.", "Together these used 3.3 vCPU-hours."]}}